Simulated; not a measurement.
{"formula": "Ba4Co3NbO12", "space_group": "P1", "property": "surface energy and band edges", "of": {"face": "(0 1 1)", "terminations": ["BaO, with 2 O at 0.42 Å beneath it as cut", "CoO2, with Co at 0.48 Å beneath it as cut"]}, "method": {"name": "r²SCAN+U (U = 2.3 eV on Co) on a slab", "program": "dft"}, "notes": ["The cut breaks 26.2 Ba–O (2.80 to 2.97 Å) and 9.4 Co–O (1.84 to 1.97 Å) bonds per nm², for the two new faces together.", "The slab's two sides differ, so its energy and stress are their means, and any pair of numbers is in the order of the terminations.", "In the slab's middle, the orbitals that have a U started from the crystal's own filling. Near its faces they went on from a thinner slab's, which had started from that too. The free atoms were slightly shaken. The outer ions' other fillings weren't searched, and one may lie lower.", "The slab is bare and stoichiometric. A learned potential (PET-OMat) chose its cut and starting positions, from which r²SCAN+U relaxed it, with its middle held.", "The remaining notes are on the crystal's structure and ground state.", "In our tests on oxides, the gap in r²SCAN with a U missed measured ones by 0.5 eV on average, and was about as often too wide as too narrow.", "r²SCAN+U can choose the wrong magnetic order, or give one to a crystal that really has none.", "With a U, an order of the d orbitals can distort a crystal far more than it really does."], "caution": "Some of these results are doubtful; see the notes after them.", "values": {"mean_surface_energy_J_per_m2": null, "ionisation_energy_eV": null, "electron_affinity_eV": null}, "structure": {"cell": {"a": 5.66, "b": 5.664, "c": 9.822, "alpha": 73.47, "beta": 89.92, "gamma": 60.08}, "sites": [["Ba", "1a", 0, 0, 0], ["Ba", "1a", 0.1548, 0.6912, 0.4669], ["Ba", "1a", 0.5828, 0.8343, 0.7511], ["Ba", "1a", 0.7429, 0.517, 0.2251], ["Co", "1a", 0.2805, 0.4366, 0.847], ["Co", "1a", 0.3731, 0.2558, 0.1128], ["Co", "1a", 0.461, 0.0816, 0.377], ["Nb", "1a", 0.8696, 0.261, 0.6086], ["O", "1a", 0.0349, 0.4954, 0.9772], ["O", "1a", 0.0762, 0.8477, 0.734], ["O", "1a", 0.0808, 0.3484, 0.7368], ["O", "1a", 0.1596, 0.1786, 0.4912], ["O", "1a", 0.2703, 0.0256, 0.2412], ["O", "1a", 0.2714, 0.4618, 0.2393], ["O", "1a", 0.4698, 0.4933, 0.9791], ["O", "1a", 0.472, 0.0557, 0.9826], ["O", "1a", 0.5708, 0.3488, 0.7377], ["O", "1a", 0.6618, 0.1775, 0.4924], ["O", "1a", 0.6634, 0.673, 0.4939], ["O", "1a", 0.7105, 0.0233, 0.2427]], "relaxed_in": "r²SCAN+U (U = 2.3 eV on Co)", "starting_structure": "a guess, made by putting other elements into another crystal's structure, and relaxing or resizing it with learned potentials", "slab": {"atoms": 200, "thickness_A": 24.1, "surface_cell": {"a": 9.85, "b": 11.32, "gamma": 73.2}}}, "ground_state": {"method": "r²SCAN+U", "program": "dft", "energy_above_hull_meV_per_atom": 0, "magnetic_order": "antiferromagnetic"}, "notes_on_the_results": {"notes": ["Those differ slightly, which adds to the error of any difference between the runs, and can by itself fail a check.", "The slab, or the cell that it's set against, may not have kept the crystal's state of spins and orbitals, since the slab has under a quarter of that cell's gap. So its figures are unreliable, and none is given as a value.", "The remaining notes are on the crystal's structure and ground state.", "The crystal's structure is within 0.1 Å of space group R3m.", "The crystal's relaxation began in space group R-3m with 20 atoms in the primitive cell, and didn't keep that symmetry."], "on_the_method": {"known_error": "None applies, since it gives no value."}}, "run_times": {"this_property": ["The learned potential PET-OMat, first guess at the structure, which DFT may not use (40 atoms): 16 s on 4 vCPUs (AMD EPYC).", "The learned potential PET-OMat, screening and relaxations of candidate slabs, 8 runs: from 12 s (at most 96 atoms) to 7.2 min (at most 200 atoms, 10 faces) on 16 vCPUs, summing to 21 min.", "r²SCAN+U single point, 8 runs (spin-polarised, cell with vacuum): from 28 min (200 atoms, 6 k-points) to 1.7 h (200 atoms, 30 k-points) on 32 vCPUs, summing to 8.2 h.", "r²SCAN+U single point, 18 runs (spin-polarised): from 46 s (40 atoms, 30 k-points) to 43 min (200 atoms, 6 k-points, cell with vacuum) on 16 vCPUs (AMD EPYC), summing to 3.4 h.", "r²SCAN+U relaxation in a fixed cell, 6 runs (spin-polarised): from 2.6 min (40 atoms, 30 k-points, 8 steps) to 17 min (120 atoms, 4 k-points, cell with vacuum, 8 steps) on 16 vCPUs (AMD EPYC), summing to 57 min.", "r²SCAN+U relaxation in a fixed cell, 4 runs (200 atoms, spin-polarised, cell with vacuum): from 35 min (6 k-points, 12 steps) to 1.7 h (16 k-points, 10 steps) on 32 vCPUs, summing to 5.3 h.", "r²SCAN+U single point with band energies, 2 runs (200 atoms, 30 k-points, bands at 14 k-points, spin-polarised, cell with vacuum): 40 to 41 min each on 32 vCPUs (AMD EPYC).", "r²SCAN+U single point with band energies (40 atoms, 16 k-points, bands at 1 k-point, spin-polarised): 29 s on 16 vCPUs (AMD EPYC).", "r²SCAN+U single point, with its SCF unconverged, 5 runs (spin-polarised, cell with vacuum): from 73 min (120 atoms, 12 k-points) to 3.2 h (200 atoms, 6 k-points) on 32 vCPUs, summing to 10 h.", "r²SCAN+U single point, out of memory, 4 runs (spin-polarised, cell with vacuum): from 7 s (120 atoms, 12 k-points) to 14 min (120 atoms, 60 k-points) on 32 vCPUs, summing to 15 min.", "r²SCAN+U single point (120 atoms, 12 k-points, spin-polarised, cell with vacuum): 83 min on 32 vCPUs (Intel Xeon).", "HSE06 single point with band energies (40 atoms, 16 k-points, bands at 2 k-points, spin-polarised): 36 min on 32 vCPUs (AMD EPYC).", "PBEsol+U single point, 2 runs (40 atoms, 6 k-points, spin-polarised): 27 to 47 s each on 4 vCPUs (AMD EPYC).", "PBEsol+U search for the lowest filling of the orbitals (40 atoms, 6 k-points, spin-polarised, light settings): 14 min on 4 vCPUs (AMD EPYC).", "HSE06 single point with band energies (40 atoms, 16 k-points, bands at 2 k-points, spin-polarised): 3.3 min on 32 vCPUs (AMD EPYC).", "Together these used 950 vCPU-hours.", "These runs were for 8 cuts of its faces together."]}}